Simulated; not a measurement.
{"formula": "NdCu2Si2", "space_group": "I4/mmm", "property": "Bader charges", "method": {"name": "r²SCAN, with Bader's analysis of the density", "program": "our DFT code", "known_error": "In our tests on ten compounds of lanthanides with 4f in the core, our DFT code's charge on the lanthanide was 0.03 to 0.08 e higher than VASP's, and no other element's differed by more."}, "notes": ["A Bader charge is not an oxidation state: in a salt it's usually smaller, and in an alloy it also counts how the atoms share the space.", "Our own script averages the atoms' charges, and gives any maximum of the density on a bond between two like atoms of a non-metal or metalloid to those atoms.", "Electrons between the atoms, as in an electride, count as an atom's unless the density has a maximum there.", "The remaining notes are on the crystal's structure and ground state.", "Nd is calculated as trivalent, with its 4f electrons held in the core, so their moment and levels are left out. Its PAW file is pslibrary's, regenerated with an added f projector that was set by agreement with VASP."], "structure": {"cell": {"a": 4.067, "c": 9.898}, "sites": [["Nd", "2a", 0, 0, 0], ["Cu", "4d", 0, 0.5, 0.25], ["Si", "4e", 0, 0, 0.3783]], "relaxed_in": "r²SCAN", "starting_structure": "a calculated one from the Materials Project"}, "values": {"mean_charges_e": {"Nd": 1.53, "Cu": -0.3, "Si": -0.47}, "mean_basin_volumes_Å3": {"Nd": 18.6, "Cu": 14.1, "Si": 17.5}}, "ground_state": {"method": "r²SCAN", "program": "our DFT code", "energy_above_hull_meV_per_atom": 0, "magnetic_order_without_4f_moments": "none"}, "run_times": {"this_property": ["Our DFT code, r²SCAN single point with Bader charges (5 atoms, 1,125 k-points): 15 s on 4 vCPUs (AMD EPYC)."]}}